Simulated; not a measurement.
{"property": "adsorption energy", "adsorbate": "PF5", "adsorbate_name": "phosphorus pentafluoride", "adsorbate_formula": "F5P", "surface": "bare Cu(111)", "series": ["Adsorption of fluorinating gases on bare Cu(111), changing the gas", "Adsorption of compounds of P on bare Cu(111), changing the ligands", "Adsorption of the compounds MF5 on bare Cu(111), changing the central atom M", "Adsorption of PF5 on the metals, nitrides and oxides that meet in selective deposition, changing the surface"], "definition": "The energy of the slab with one adsorbate, less those of the relaxed clean slab and the free adsorbate, so that a negative one means binding. It has no zero-point, thermal or spin–orbit term.", "method": "Plane-wave PAW DFT, with a dipole correction and Gaussian smearing of 0.2 eV, extrapolated to none. r²SCAN+rVV10 relaxed the slabs at a cutoff of 570 eV with a shifted 2×2 mesh, and their energies are single points with a shifted 4×4 mesh. rev-vdW-DF2 and vdW-DF2 each relaxed the lowest structure and its references again, with no search of its own (so a looser form may be lower in it) and with the slab scaled to its own lattice, at 510 eV (570 for vdW-DF2). The free adsorbate is in a box, at Γ with 0.01 eV of smearing. The DFT code's cutoffs are the middle of a smooth edge, and its single points have its search for lower electronic states. The slab's runs have no spin.", "slab": "The slab was cut from the bulk crystal, with 4 atomic layers. The lowest 2 are held at the bulk's places. Its cell has 64 Cu, and one adsorbate on one side, which is 1.14 per nm².", "search": "The learned potential PET-MAD with D3 and another learned potential proposed poses from 208 starts and 48 further moves. DFT took a few steps in 10 trials, and went on to relax 5. The search was for the whole molecule, and didn't look for its reactions, whose products may lie much lower. Starts were put in contact, so a barrier may lie between the gas and a structure here.", "known_errors": "Against 16 measured energies of NH₃ and small organic molecules on Cu, Ag, Au and Pt, r²SCAN+rVV10 failed our check. It missed them by 0.22 eV on average (31% of their mean), always binding too strongly, and changes between like cases by 0.22 eV (42%). The other methods' errors in the energies were 11% in rev-vdW-DF2, 34% in vdW-DF2 and 55% in RPBE (4 cases). None of those adsorbates had F or P. Against the RPA on its own structures, on Cu, Ru, Mo and TiN, r²SCAN+rVV10 bound molecules more strongly by 0.42 eV on average (44%, in 38 cases), and atoms and radicals by 0.45 eV (12%, in 17). rev-vdW-DF2 did so by 21% and 13%. In 70 random cases, two searches that were at least as thorough as this one differed by over 0.05 eV in five (by up to 1.2 eV, or about 50%), and in a sixth only one of them found a minimum with the molecule whole. So a lower structure is missed in a few per cent or more. In 25 cases, 1.3 to 2 times the area moved the energy by 0.02 eV on average (1%), and 0.19 at most. On ten metallic faces two more held layers moved CO's and O's energies by 0.06 eV on average (2%), and by 0.13 at most.", "adsorption_energy_eV": {"r²SCAN+rVV10": -0.27, "rev-vdW-DF2": -0.18, "vdW-DF2": -0.21}, "agreement": "The 3 functionals agree on the sign. They span 0.09 eV, or 33% of r²SCAN+rVV10's value.", "in_r²SCAN+rVV10": {"geometry": {"about": "A bond here is a distance within 0.4 Å of the sum of two covalent radii, or 0.3 Å with H.", "binding": "No atom of it is within bonding distance of the surface, and it has no ordinary hydrogen bond.", "pair_that_comes_nearest_to_a_bond_ang": {"adsorbate F to surface Cu": 3.05}, "height_of_its_lowest_F_over_the_outermost_Cu_ang": 3.05, "its_most_changed_bonds_free_and_adsorbed_ang": {"P–F": [[1.582, 1.589], [1.543, 1.546], [1.543, 1.546], [1.543, 1.541]]}, "largest_move_in_the_slab_but_for_H_ang": {"Cu": 0.01}, "shortest_distance_to_its_periodic_images_ang": 7.38}, "parts_of_the_energy_eV": {"straining_the_slab": 0.0, "straining_the_adsorbate": 0.0, "joining_the_two_in_those_shapes": -0.27}, "rVV10's_term_within_the_whole_eV": -0.21, "bader_charges_e": {"net_on_the_adsorbate's_atoms": -0.06}, "dipole_of_the_free_adsorbate_debye": 0.0, "work_function_clean_and_covered_eV": [4.93, 4.77], "d_band_centre_of_the_clean_site_from_the_fermi_level_eV": {"Cu": -2.6}, "vibrations": {"about": "Harmonic and unscaled. The slab is fixed. Modes against the surface are rough, and those under 100 cm⁻¹ aren't listed.", "free_per_cm": [1005, 1004, 930, 797, 634, 565, 520, 520, 504, 504, 167, 166], "adsorbed_per_cm": [1002, 987, 915, 790, 625, 560, 518, 512, 505, 496, 177, 155], "change_of_zero_point_energy_on_adsorption_eV": 0.0}, "other_relaxed_structures": [{"binding": "Its P is bonded to 1 Cu of the surface; 2 of its F are each bonded to 1 Cu of the surface.", "closest_bonds": ["adsorbate P (which had bonds to 5 F) to surface Cu, 2.39 Å", "adsorbate F (which had bonds to 1 P) to surface Cu, 2.18 Å"], "energy_from_the_same_zero_eV": 0.01}], "structure": {"about": "In Å, from the slab's nearest atom, with z along the outward normal.", "cell_ang": [[10.07, 0.0, 0.0], [-5.035, 8.721, 0.0], [0.0, 0.0, 27.0]], "adsorbate": ["P 1.39 0.89 3.76", "F 0.83 0.49 5.14", "F 2.56 1.71 4.45", "F 0.89 2.18 3.09", "F 2.44 -0.03 3.09", "F 0.23 0.07 3.04"], "nearest_atoms_of_the_slab": ["Cu 0.00 0.00 0.00", "Cu 2.52 0.00 -0.01", "Cu 1.26 2.18 -0.01", "Cu -1.26 2.18 -0.01", "Cu 0.00 4.36 0.00", "Cu 1.26 -2.18 -0.01", "Cu 3.78 -2.18 0.00", "Cu 3.78 2.18 0.00", "Cu 5.04 0.00 0.00", "Cu -1.26 -2.18 0.00"]}}, "as_the_other_functionals_relaxed_it": {"rev-vdW-DF2": {"lattice_longer_by_percent": 1.3, "distance_from_its_F_to_Cu_ang": 3.31}, "vdW-DF2": {"lattice_longer_by_percent": 5.4, "distance_from_its_F_to_Cu_ang": 3.3}}, "orbital_levels_from_the_vacuum_eV": {"about": "An empty level within 1.2 eV of the vacuum is left out.", "r²SCAN+rVV10": {"free_adsorbate": {"highest_filled": -10.44}}}, "runs_below": "They are those on the slab with its adsorbate, and any that ran out of memory. The references' had like inputs, and are left out with their warnings. The first steps were stopped after six on purpose, which the DFT code can call a failure.", "run_times": ["relaxations with a learned potential, and not DFT (70 atoms): 20 s on one shared H100.", "search for poses with the learned potential PET-MAD-S 1.6.0 and D3 (70 atoms): 1,036 s on 16 vCPUs (AMD EPYC).", "r²SCAN+rVV10 first steps from several poses in the DFT code, 3 runs (70 atoms): 417 to 966 s each on 8 vCPUs (AMD EPYC).", "r²SCAN+rVV10 relaxation, 4 runs (70 atoms): 103 to 130 s each on 8 vCPUs (AMD EPYC).", "r²SCAN+rVV10 forces at displaced structures, for vibrations, in the DFT code (70 atoms): 2,435 s on 8 vCPUs (AMD EPYC).", "r²SCAN+rVV10 single point, 5 runs (70 atoms): 278 to 418 s each on 16 vCPUs (AMD EPYC).", "rev-vdW-DF2 relaxation (70 atoms): 392 s on 8 vCPUs (AMD EPYC).", "rev-vdW-DF2 single point (70 atoms): 90 s on 16 vCPUs (AMD EPYC).", "vdW-DF2 relaxation (70 atoms): 224 s on 8 vCPUs (Intel Xeon).", "vdW-DF2 single point (70 atoms): 120 s on 16 vCPUs (AMD EPYC)."]}